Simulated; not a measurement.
{"film": "amorphous ZnSnO₃", "guest": "Zr", "method": "Plane-wave PAW DFT in our DFT code, at Γ, in fixed periodic cells with one added atom of the guest. Many starts were proposed by a learned potential, and r²SCAN found every structure here, with a cutoff of 330 eV, coarse grids and a held total spin. Energies are single points at those structures, with a free spin and the program's search for lower electronic states, in r²SCAN, r²SCAN+rVV10 and PBEsol at 570 eV, and in HSE06 and DD-PBE0 at 510 eV. (The cutoffs are smooth, and the program's warnings quote their upper ends, 10% higher.) Another method may prefer another site, spin or path than r²SCAN's. DD-PBE0 is PBE0 with 1/ε∞ of exact exchange, here 0.24. A full shell with a wide gap was tested for a magnetic state only in r²SCAN. There is no spin–orbit coupling, and no thermal or zero-point term. A cell's highest filled and lowest empty Kohn–Sham levels are given where they lie at the guest, shifted for its images, which can put them outside the gap.", "cells": "The film is modelled by 6 periodic cells, with no surface, which were chosen from 8 for a low energy and a wide gap. First the learned potential PET-MAD-S 1.6 quenched them from the melt at a median rate of about 60 K/ps, with springs to keep hot anions from pairing. r²SCAN, in an earlier build of our DFT code, then aged each by keeping whichever of over 100 local disturbances lowered it, and r²SCAN+rVV10 relaxed it to zero stress. This record uses 2 of them.", "check_against_measurements": "We found no measured energy of solution or charge level to check these against. Ten ions' bonds in silica, two silicate glasses and As₂Se₃ were a mean of 3.7% from those in X-ray absorption, and mostly too long, which missed our mark of 3%. The measured ions have compensating charges nearby, which these lack, and six are in a glass of another composition.", "known_errors": "Cells scatter by a median 0.14 eV, and in 10 trials another seed's first search moved the stablest energy by a mean of 0.15 eV (each about 6% of a typical one), and at worst by 0.65 eV. In cells four times as large, 9 energies at charge +1 moved by a mean of 0.02 eV (about 1%), 16 at +2 by 0.10 eV (2%), and 10 at higher charges by 0.25 eV (5%), and at worst by 0.53 eV. About a tenth of charged sites have a potential that is centred away from the guest, and can be further off. VASP's r²SCAN, at the same structures, differed from 21 energies of solution by a mean of 0.04 eV (1.5%). A search twice as hard found a site over 0.1 eV lower for 16 of 81 charges, and ended that much higher for 3. Real films have rarer and deeper sites, and other defects, than a few small cells do, and their density may differ.", "film_alone": {"atoms_in_a_cell": {"O": 63, "Sn": 21, "Zn": 21}, "density_g_per_cm3": 6.42, "r²SCAN_permittivity_at_Γ_as_a_median_of_three_cells": {"static": 15.03, "optical": 4.12}, "gap_at_Γ_eV": {"r²SCAN": 1.27, "r²SCAN+rVV10": 1.23, "PBEsol": 0.72, "HSE06": 2.41, "DD-PBE0": 3.04}}, "definitions": "An energy of solution is that of moving one atom from its own crystal (hcp Zr, relaxed in each semilocal method on a dense mesh), or from the vacuum, to the lowest site found in a cell. Any electrons go to or from the middle of that method's gap. A real contact sets another Fermi level, and each eV higher adds the charge × 1 eV, so a negative energy needn't mean that the metal dissolves. A charge is the whole cell's, and needn't be the guest's oxidation state. Its images are corrected by Kumagai and Oba's scheme. Charges from 0 to +4 were tried. A learned potential relaxed over 100 starts in a cell, in its voids and its bonds, and at each charge r²SCAN relaxed the lowest few and some others. In cell 1 r²SCAN also started from low sites found there for Hf and Ti. In cell 2 r²SCAN also started from low sites found there for Ti, Hf and Mn. The guest replaces no atom, so a slow reaction with the film could end lower. A charge has values only if r²SCAN leaves no loose electron, hole or spin in the film in at least half of the cells, though the film's own bonds may take up or give a pair of electrons. A level under 0 or over the gap lies in a band. Two of the film's atoms count as bonded up to 0.33 Å over their covalent radii's sum, unless both are Si, Ge, B or P and they share two or more N, O or C neighbours. A bond is listed as broken or made only if their distance also changes by over 0.5 Å, and a metal's contacts with metals, Si or Ge aren't listed.", "stablest_charge_at_mid-gap": {"r²SCAN": "+4", "r²SCAN+rVV10": "+4", "PBEsol": "+4", "HSE06": "+4", "DD-PBE0": "+4"}, "its_mean_energy_of_solution_eV": {"from_its_crystal": {"r²SCAN": -9.48, "r²SCAN+rVV10": -9.77, "PBEsol": -9.6}, "from_the_free_atom": {"r²SCAN": -15.15, "r²SCAN+rVV10": -15.73, "PBEsol": -16.39, "HSE06": -16.15, "DD-PBE0": -16.24}}, "references'_moments_μB": {"the_free_atom": 4.0}, "methods_agree_on": {"the_sign_from_its_crystal": true, "the_sign_from_the_free_atom": true}, "by_charge": {"+4": {"mean_from_its_crystal_eV": {"r²SCAN": -9.48, "r²SCAN+rVV10": -9.77, "PBEsol": -9.6}, "mean_from_the_free_atom_eV": {"r²SCAN": -15.15, "r²SCAN+rVV10": -15.73, "PBEsol": -16.39, "HSE06": -16.15, "DD-PBE0": -16.24}, "r²SCAN_lowest_sites": {"cell 1": {"from_its_crystal_eV": -8.65, "charge_correction_in_that_eV": 1.78, "film's_bonds_changed": {"broken": {"Zn–O": 6}, "made": {"Zn–O": 6}}, "neighbours_Å": "O 1.96, O 2.01, O 2.03, O 2.04, O 2.23, O 2.61", "guest's_Bader_charge_e": 2.67, "cell's_moment_μB": 0, "atoms_within_3.6_Å_of_the_guest_xyz": "O -1.84 -0.06 -0.67; O 0.99 1.50 -0.92; O 0.79 -1.57 -1.02; O 1.30 -0.58 1.46; O -1.17 -1.08 1.57; O -0.82 1.80 1.71; Zn -2.44 -1.82 0.22; Sn 0.34 -2.06 2.45; O 0.37 -0.44 -3.37; O 2.22 2.14 1.51; Zn 0.50 2.25 -2.59; O -1.68 -2.68 -1.44; Sn -0.21 -2.23 -2.72; Sn 2.88 2.04 -0.42; Zn -1.93 0.38 2.96"}, "cell 2": {"from_its_crystal_eV": -10.31, "charge_correction_in_that_eV": 1.63, "film's_bonds_changed": {"broken": {"Sn–O": 7, "Zn–O": 15}, "made": {"Sn–O": 9, "Zn–O": 14}}, "neighbours_Å": "O 2.06, O 2.13, O 2.15, O 2.15, O 2.18, O 2.22, O 2.69", "guest's_Bader_charge_e": 2.68, "cell's_moment_μB": 0, "atoms_within_3.6_Å_of_the_guest_xyz": "O 1.82 0.28 -0.93; O -1.46 1.22 -0.95; O 1.12 0.26 1.81; O -0.54 -1.39 -1.55; O 0.24 -2.00 0.84; O -1.61 0.19 1.52; O 0.91 2.52 0.17; Zn 0.47 2.07 2.00; Zn -1.69 -0.19 -2.52; Zn -3.04 0.52 0.23; Zn -1.30 -2.81 -0.26; Sn 0.98 -1.45 2.79; Sn 2.80 2.05 -0.45"}}}}, "charges_with_no_value": {"0": "In r²SCAN an electron lies in the film, away from the guest, in most or all of the cells.", "+1": "In r²SCAN an electron lies in the film, away from the guest, in most or all of the cells.", "+2": "In r²SCAN an electron lies in the film, away from the guest, in most or all of the cells.", "+3": "In r²SCAN an electron lies in the film, away from the guest, in most or all of the cells."}, "doubts": ["Some of these results are doubtful; see the notes after them."], "notes_on_the_results": {"doubts": ["At charge +4 in cell 2, the film ends 0.27 eV lower in r²SCAN once the guest is taken out again, and that gain isn't counted."]}, "run_times": ["the guest's starting places, by geometry alone, 2 runs: 5 to 6 s each on 4 vCPUs (AMD EPYC 9755).", "relaxations with a learned potential, and not DFT, 20 runs (106 atoms): 3 to 19 s each on one shared H100.", "relaxations at each charge, in r²SCAN at the searches' cutoff, in our DFT code, 2 runs (106 atoms): 70 to 83 s each on one H100.", "relaxations at each charge, in r²SCAN at the searches' cutoff, in our DFT code, 4 runs (106 atoms): 1 to 155 s each on 4 vCPUs (AMD EPYC 9755).", "relaxations of the film with the guest taken out, in r²SCAN at the searches' cutoff, in our DFT code, 3 runs (105 atoms): 203 to 624 s each on 4 vCPUs (AMD EPYC 9755).", "single points in r²SCAN, with the search for lower states, in our DFT code, 3 runs (105 atoms): 67 to 133 s each on 8 vCPUs (AMD EPYC 9755).", "single points in r²SCAN, then r²SCAN+rVV10, then PBEsol, with the search for lower states, in our DFT code, 4 runs (105 to 106 atoms): 123 to 243 s each on 8 vCPUs (AMD EPYC, AMD EPYC 9755).", "single points in HSE06, then DD-PBE0, with the search for lower states, in our DFT code, 2 runs (105 atoms): 32 to 37 s each on one H200.", "single points in HSE06, then DD-PBE0, with the search for lower states, in our DFT code, 2 runs (106 atoms): 40 to 43 s each on one H100.", "the free atom in r²SCAN, in our DFT code (1 atoms): 1,480 s on 8 vCPUs (AMD EPYC 9755).", "the free atom in r²SCAN+rVV10, in our DFT code (1 atoms): 1,393 s on 8 vCPUs (AMD EPYC 9755).", "the free atom in PBEsol, in our DFT code (1 atoms): 1,204 s on 8 vCPUs (AMD EPYC 9755).", "the free atom in HSE06, in our DFT code (1 atoms): 2,988 s on 8 vCPUs (AMD EPYC 9755).", "the free atom in DD-PBE0, in our DFT code (1 atoms): 1,268 s on 8 vCPUs (AMD EPYC 9755).", "the guest's own crystal, relaxed in r²SCAN, in our DFT code (2 atoms): 22 s on 8 vCPUs (AMD EPYC 9755).", "the guest's own crystal, relaxed in r²SCAN+rVV10, in our DFT code (2 atoms): 23 s on 8 vCPUs (AMD EPYC 9755).", "the guest's own crystal, relaxed in PBEsol, in our DFT code (2 atoms): 19 s on 8 vCPUs (AMD EPYC 9755)."]}